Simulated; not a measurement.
{"series": "Sn in place of Cu at the grain boundaries of CuAl2 (θ phase)", "what_changes": "the boundary", "about": "These values are gathered from the members' own records, and the series may have further members that aren't given here. A pair of members is compared in the methods that have both. The methods disagree on it if two put it in opposite orders, each by more than any stated margin, and it's otherwise too close to tell if one is within that margin. Signs are counted likewise. A percentage is null where the mean size is within the margin. Agreement between methods doesn't show that they're right.", "quantities": [{"quantity": "segregation energy, in eV: the guest's lowest form at the boundary less its lowest in the bulk, so negative where it's bound", "methods_and_checks": ["r²SCAN relaxations, from a learned potential's search, with the other methods as single points on those structures, scaled to their own lattices. They're at 0 K, with one guest in a small periodic cell. A guest is kept to its named sort of site, in the bulk too, though it may prefer another. In our tests on 6 cases in conducting compounds, twice the area moved the lowest segregation energy by 0.03 eV on average (3% of the mean size, and at most 0.05 eV), and the change in the work of separation by 0.02 eV on average (2% of the mean size, and at most 0.03 eV). Harder searches on other potentials found a form over 0.05 eV lower, in the bulk or at the boundary, in 1 of 20 random cases, and on the faces in 1 of 20. The wider cells were of NiAl, RuAl and TiN, the searches were in those, ZrN and TaN, and neither had a silicide or an antisite. Too few measurements could be compared to pass or fail our segregation energies in conducting compounds. Against the only one, a loosely measured free energy in NiAl, r²SCAN bound the guest too strongly, by 438% of the measured size."], "members": [{"member": "(101)[010] symmetric tilt boundary", "r²SCAN": -0.45, "PBEsol": -0.27, "RPBE": -0.35}, {"member": "(112)[1-10] symmetric tilt boundary", "r²SCAN": -0.45, "PBEsol": -0.36, "RPBE": -0.35}, {"member": "Σ5 (310)[001] symmetric tilt boundary", "r²SCAN": -0.34, "PBEsol": -0.24, "RPBE": -0.25}, {"member": "(211) twin boundary", "note": "A form at the boundary that relaxed about 0.4 eV lower isn't counted, since in it the guest or a host's atom moved to the other element's site.", "r²SCAN": -0.38, "PBEsol": -0.38, "RPBE": -0.32}], "agreement": {"margin": 0.05, "all methods": {"on_each_member's_sign": {"agree": 4, "disagree": 0}, "on_each_pair's_order": {"agree": 1, "disagree": 1, "too_close_to_tell": 4}}, "PBEsol against r²SCAN": {"on_each_member's_sign": {"agree": 4, "disagree": 0}, "on_each_pair's_order": {"agree": 1, "disagree": 1, "too_close_to_tell": 4}, "mean_difference": 0.0925, "mean_absolute_difference_as_percent_of_the_mean_size": 22.8, "mean_absolute_difference_in_changes_between_members_as_percent_of_their_mean_size": 137.5}, "RPBE against r²SCAN": {"on_each_member's_sign": {"agree": 4, "disagree": 0}, "on_each_pair's_order": {"agree": 2, "disagree": 0, "too_close_to_tell": 4}, "mean_difference": 0.0875, "mean_absolute_difference_as_percent_of_the_mean_size": 21.6, "mean_absolute_difference_in_changes_between_members_as_percent_of_their_mean_size": 32.5}}}, {"quantity": "change in the ideal work of separation, in eV for each guest, when the boundary is parted into two free faces, with the guest in its lowest form on or just under either face", "methods_and_checks": ["r²SCAN relaxations, from a learned potential's search, with the other methods as single points on those structures, scaled to their own lattices. They're at 0 K, with one guest in a small periodic cell. A guest is kept to its named sort of site, in the bulk too, though it may prefer another. In our tests on 6 cases in conducting compounds, twice the area moved the lowest segregation energy by 0.03 eV on average (3% of the mean size, and at most 0.05 eV), and the change in the work of separation by 0.02 eV on average (2% of the mean size, and at most 0.03 eV). Harder searches on other potentials found a form over 0.05 eV lower, in the bulk or at the boundary, in 1 of 20 random cases, and on the faces in 1 of 20. The wider cells were of NiAl, RuAl and TiN, the searches were in those, ZrN and TaN, and neither had a silicide or an antisite. Too few measurements could be compared to pass or fail our changes to cohesion in conducting compounds. r²SCAN had the right sign for 0 of 2 guests that mechanical tests find to strengthen NiAl's boundaries, or for 2 of 2 with the guest left where the cut finds it. No other compound was checked."], "members": [{"member": "(101)[010] symmetric tilt boundary", "r²SCAN": -1.79, "PBEsol": -1.78, "RPBE": -1.55}, {"member": "(112)[1-10] symmetric tilt boundary", "note": "So its faces are metastable, and the value of a guest that disturbs them is unsure by up to about 0.7 eV.", "r²SCAN": -2.17, "PBEsol": -1.99, "RPBE": -1.84}, {"member": "Σ5 (310)[001] symmetric tilt boundary", "r²SCAN": -2.28, "PBEsol": -2.13, "RPBE": -1.94}, {"member": "(211) twin boundary", "note": "A form at the boundary that relaxed about 0.4 eV lower isn't counted, since in it the guest or a host's atom moved to the other element's site.", "r²SCAN": -2.32, "PBEsol": -2.07, "RPBE": -1.98}], "agreement": {"margin": 0.05, "all methods": {"on_each_member's_sign": {"agree": 4, "disagree": 0}, "on_each_pair's_order": {"agree": 5, "disagree": 0, "too_close_to_tell": 1}}, "PBEsol against r²SCAN": {"on_each_member's_sign": {"agree": 4, "disagree": 0}, "on_each_pair's_order": {"agree": 5, "disagree": 0, "too_close_to_tell": 1}, "mean_difference": 0.147, "mean_absolute_difference_as_percent_of_the_mean_size": 6.9, "mean_absolute_difference_in_changes_between_members_as_percent_of_their_mean_size": 44.1}, "RPBE against r²SCAN": {"on_each_member's_sign": {"agree": 4, "disagree": 0}, "on_each_pair's_order": {"agree": 5, "disagree": 0, "too_close_to_tell": 1}, "mean_difference": 0.312, "mean_absolute_difference_as_percent_of_the_mean_size": 14.6, "mean_absolute_difference_in_changes_between_members_as_percent_of_their_mean_size": 18.2}}}]}